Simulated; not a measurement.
{"formula": "Sc2AsS", "space_group": "R-3m", "property": "electron–phonon coupling and superconductivity", "method": {"name": "Harmonic phonons and their coupling to the electrons by linear response in r²SCAN, without spin–orbit coupling, and then the isotropic Eliashberg equations, with an assumed μ* of 0.13, the conventional value (arXiv:cond-mat/9604124), which we take at the phonons' root mean square energy", "program": "dft", "known_error": "In our tests on 39 superconductors it gave 0.3 to 5.5 times the measured transition temperature, and typically 1.3 times, on 20 its λ was typically 1.5 times the value inferred from experiment, and a few metals that hardly superconduct, or don't, got transitions of up to 12 K."}, "notes": ["The mesh of phonons stands for a supercell 13 Å wide. The electrons' smearing of 0.4 eV, with which the phonons were calculated, can hide a weak charge-density wave. For the sums over the Fermi surface, the phonons and their coupling were interpolated onto a much denser mesh.", "A transition temperature of zero means that none was found down to 0.1 K."], "caution": "Some of these results are doubtful; see the notes after them.", "values": {"electron_phonon_coupling_lambda": 0.32, "lambda_by_the_element_that_moves": {"Sc": 0.19, "As": 0.07, "S": 0.06}, "three_lowest_branches_share_of_lambda_percent": 21, "most_strongly_coupled_share_of_the_zone_that_gives_half_of_lambda_percent": 40, "superconducting_temperature_K": 0.0, "superconducting_temperature_at_other_mu_star_K": {"0.10": 0.22, "0.16": 0}, "superconducting_temperature_anisotropic_K": 0.0, "sommerfeld_coefficient_with_phonon_enhancement_mJ_per_K2_per_mol_of_formula_units": 4.6, "states_of_both_spins_at_fermi_level_per_eV_per_atom": 0.37, "plasma_energy_eV": 4.9, "root_mean_square_fermi_speed_1e6_m_per_s": 0.69, "coupling_weighted_logarithmic_mean_phonon_energy_meV": 23, "coupling_weighted_root_mean_square_phonon_energy_meV": 26, "lambda_times_mean_square_phonon_energy_meV2": 210, "phonon_energy_below_which_half_of_lambda_lies_meV": 25, "highest_phonon_energy_meV": 37}, "structure": {"cell": {"a": 3.784, "c": 18.509}, "sites": [["Sc", "6c", 0, 0, 0.2496], ["As", "3a", 0, 0, 0], ["S", "3b", 0, 0, 0.5]], "relaxed_in": "r²SCAN", "starting_structure": "a calculated one from the Alexandria database"}, "ground_state": {"method": "r²SCAN", "program": "dft", "energy_above_hull_meV_per_atom": 6, "magnetic_order": "none"}, "notes_on_the_results": {"notes": ["With an eighth of the points on the mesh for the Fermi surface, λ comes out within 1%. The full mesh's density of states is within 3% of the converged one. The phonons' own mesh wasn't refined. The phonons were calculated directly at none of the wavevectors that would double the primitive cell, so an instability there could be missed."]}, "run_times": {"this_property": ["r²SCAN single point (4 atoms, 108 k-points): 2 s on 4 vCPUs (Intel Xeon 6975P-C).", "r²SCAN relaxation, 2 runs (4 atoms, 3 steps): 8 s (500 k-points) and 24 s (2,916 k-points) on 4 vCPUs (Intel Xeon).", "r²SCAN DFPT electron–phonon coupling with its ground state, Boltzmann resistivity and Eliashberg equations (4 atoms, 675 k-points, 25-point q-mesh, 12,800-point fine k- and q-mesh): 24 min on 16 vCPUs (AMD EPYC).", "Together these used 6.4 vCPU-hours."]}}